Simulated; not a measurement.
{"formula": "Mg3Au2Zn7", "space_group": "R-3m", "property": "optical response and colour of a metal", "method": {"name": "r²SCAN", "program": "dft", "known_error": "In our tests on 21 metals, its reflectance near 633 nm missed the measured one by 4 percentage points in the median, but by 19 to 28 in copper, TiN and AuAl₂, and in an earlier test by 38 in VN."}, "notes": ["The spectrum is that of independent particles, without local fields or spin–orbit coupling. The free electrons' damping isn't calculated, but taken as 0.1 eV. The transitions between bands are smeared by 0.1 eV, and their lifetimes, which would smooth peaks and dips, are left out.", "A reflectance is a flat surface's at normal incidence, and the colour is that of its mirror reflection in daylight. They and ε are means over polarisations. The film is free-standing and has that mean ε, and the sunlight is AM1.5G. The sphere is far smaller than the wavelength, and a value for a range is a mean over photon energy.", "The lowest plasmon is taken as the first energy at which ε₁ rises through zero with an ε₂ under 2, or under 5 if that zero is sharp. The strongest peak of energy loss can lie far higher. Over 8 eV ε₁ often grazes zero, so the plasmon can be many eV wide, and another zero could have counted. Its energy hasn't been tested against measurement."], "structure": {"cell": {"a": 5.15, "c": 25.774}, "sites": [["Mg", "3a", 0, 0, 0], ["Mg", "6c", 0, 0, 0.1451], ["Au", "6c", 0, 0, 0.334], ["Zn", "3b", 0, 0, 0.5], ["Zn", "18h", 0.1646, 0.8354, 0.2465]], "relaxed_in": "r²SCAN", "starting_structure": "a calculated one from the Alexandria database"}, "values": {"unscreened_plasma_energy_of_free_electrons_eV": 5.08, "least_unscreened_plasma_energy_over_polarisations_eV": 4.78, "polarisation_of_plasmon_and_onset": "along c", "lowest_plasmon_eV": 11.02, "interband_onset_eV": null, "reflectance_percent": {"450 nm": 74, "550 nm": 76, "633 nm": 74, "650 nm": 75}, "permittivity_at_633_nm": {"ε1": -21, "ε2": 26}, "interband_ε2": {"0.5 eV": 92, "0.75 eV": 93, "1 eV": 86, "1.25 eV": 68, "1.5 eV": 42, "2 eV": 26, "3 eV": 11, "5 eV": 2.8}, "plasmonic_quality_−ε1/ε2_at_633_nm": 0.78, "colour_CIELAB": {"L*": 90, "a*": -1, "b*": 0, "C*": 1}, "sunlight_absorbed_by_an_opaque_piece_percent": 23, "daylight_through_a_10_nm_film_percent": 14, "width_of_hyperbolic_range_eV": 0.0, "absorption_of_a_small_sphere_in_water_um2_per_um3": {"400 to 700 nm": 9.1, "700 to 1350 nm": 2.2}, "mean_interband_ε2_from_800_to_2500_nm": 77}, "ground_state": {"method": "r²SCAN", "program": "dft", "energy_above_hull_meV_per_atom": 38, "magnetic_order": "none"}, "notes_on_the_results": {"notes": ["The free electrons' plasma energy is 5.08 eV (4.8 across c and 5.6 along c). The plasmon is given for light polarised along c, where the crystal conducts best. That polarisation's ε₁ first rises through zero at 0.77 eV, but with an ε₂ of 62 that is too damped to count as a plasmon. The lowest zero that is sharp, or has little loss, is the plasmon at 11.02 eV.", "For light polarised along c, the ε₂ of the transitions between bands is already over 1 at 0.3 eV, the lowest energy that is looked at, so no onset is given. A clear window, in which it stays under 1 just above the plasmon, is looked for only where the plasmon lies under 5 eV.", "At 633 nm, by axis, ε is −25 + 25i across c and −11 + 29i along c. Depending on the polarisation, it reflects 78% across c and 67% along c, a contrast of 10 points by the unrounded values.", "The absorption of a small sphere of it in water has no strong, clear peak between 0.5 and 5 eV, but rises to 168 μm² per μm³ by 5 eV. The sphere's plasmon needs ε₁ near −3.5 and a small ε₂.", "From 0.78 eV to 0.97 eV, ε₁ is negative for one polarisation and positive for another. But to count as hyperbolic it has to be larger in size than ε₂ in both, and no such range is 0.05 eV wide. Within that stretch it comes nearest at 0.88 eV, where ε is −25 + 106i across c and 10 + 76i along c."]}, "run_times": {"this_property": ["r²SCAN single point with independent-particle optics (12 atoms, 338 k-points, 169-point k-mesh for the optics, 137 bands, k·p interpolation between the k-points): 91 s on 4 vCPUs (AMD EPYC)."]}}